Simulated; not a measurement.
{"capacitor": "A film of tetragonal (P4mm) BaTiO₃ (001), 17 cation planes thick, ending in BaO, at the polar bulk's lattice, between IrO₂-ended SrIrO₃(001) electrodes", "model": "It's a periodic stack at 0 K, which starts as one domain with abrupt, coherent interfaces, though the search may move their outermost anions. One slab of the electrode joins the film's top to the next image's bottom, which shorts the capacitor. The cell's area is 15.7 Å², each plane has 1 of the film's cations, and the electrodes are strained onto it. All but three planes at each face of the film move sideways as one, so in its middle the octahedra can't tilt, nor the film polarise in its plane. Each electrode is centred on the fourfold axis of a simple perovskite's cell, and the stack is held to whatever symmetry it has.", "method": "Plane-wave PAW DFT in VASP 6.6.1 at 520 eV, with 6 irreducible k-points, Gaussian smearing of 0.15 eV and no spin. For each face the learned potential PET-MAD proposed structures, from the registries that keep a simple perovskite's fourfold axis, at one orientation of the electrode. The whole stack's atoms and its third cell vector were then relaxed in r²SCAN+rVV10, with PET-MAD proposing the steps. Every other method is a single point on that structure. A barrier is the distance from the Fermi level to the film's band edge, extrapolated to its outermost cations along the straight line of the electrostatic potential at its middle's atoms, whose slope is the field. In a polar (001) fluorite that line is fitted with a tail from each face, which falls to 31% a plane, so its field is the one that the middle would have without the faces' distortions. r²SCAN+rVV10's edges are those of a crystal that repeats the film's middle, on a Γ-centred mesh and without spin–orbit coupling. Each other method's edges are those, moved by its difference from r²SCAN+rVV10 in the bulk. r²SCAN+rVV10, PBEsol, LDA and RPBE, whose gaps are too small, are each self-consistent in the whole stack, as is TASK, whose gap is wider. The values with HSE06's edges keep r²SCAN+rVV10's potential and Fermi level in the stack. The polarisation is the Berry phase of the crystal that repeats the middle, and the displacement field adds the electrons' response to the film's field, by PBEsol's optical permittivity. A layer's offset is null where it lacks a fifth or more of the bulk's anions. A contact is a pair within 1.2 times the sum of its covalent radii, and isn't a bond where anions lie between two metals.", "known_errors": "These ideal interfaces miss our marks against measured ones, which are rough, oxidised and full of defects. Our 52 barriers with HSE06's edges are a mean of 0.6 eV (28%) off, counting three that we couldn't calculate as wholly wrong, and their changes between electrodes 0.47 eV (94%), with 71% of signs right. In GaN the Fermi level always came out too near the valence band, by up to 1.2 eV. In our own tests, HSE06 in the whole stack differed from its edges alone by a mean of 0.15 eV, and by up to 0.7 (25%). An electrode twice as thick moved two stacks' barriers by up to 0.07 eV (3%), and Quantum ESPRESSO matched VASP's PBEsol barriers to a mean of 0.01 eV (under 1%). The barriers' changes on switching also miss our mark. Eight are a mean of 0.7 eV (130%) from measured ones, which is worse than guessing no change. SrRuO₃'s screening length on BaTiO₃ is 2.1 and 3.4 times two measured ones. An electrode twice as thick moved two stacks' changes by 0.05 eV (14 and 10%). Faces of nearly the same energy can have very different barriers, and the search can miss a lower one. Between HfO₂, Hf₀.₅Zr₀.₅O₂ and ZrO₂ on one electrode, beyond the usual shift between those films, 30% of the barriers differed by over 0.25 eV (14% of their mean), and the worst by 2.5 eV, which can reverse the change on switching. So such a difference may come from the face that was found, and not from the film or electrode.", "numerical_checks": "The relaxation took 5 DFT points, and left a largest force of 0.018 eV/Å. A single point with spin ended with moments of up to 0.68 µB, on Ir, and an energy 0.125 eV a cell lower. A finer k-mesh moves PBEsol's barriers by up to 0.003 eV (0.2% of its gap), and the voltage across the film from -0.700 to -0.705 V (by 1%). Spin moves r²SCAN+rVV10's barriers by up to 0.092 eV (4.1% of its gap), and the voltage across the film from -0.790 to -0.725 V (by 8%).", "doubts": ["Some of these results are doubtful; see the notes after them."], "the_film's_bulk": {"lattice": "stress-free", "atoms_in_its_cell": 5, "that_cell's_r²SCAN+rVV10_edges_A": [3.965, 3.965, 4.061], "angles_deg": [90.0, 90.0, 90.0], "gaps_eV": {"r²SCAN+rVV10": 2.23, "PBEsol": 1.83, "LDA": 1.78, "RPBE": 1.91, "TASK": 2.62, "HSE06": 3.33}, "the_polar_phase's_r²SCAN+rVV10_polarisation_across_the_film_uC_per_cm2": 34.4, "its_PBEsol_optical_permittivity": 5.65}, "the_electrodes": {"crystal": "cubic perovskite SrIrO₃", "face": "IrO₂-ended SrIrO₃(001)", "r²SCAN+rVV10_bulk_a_b_c_A": [3.96, 3.96, 3.96], "principal_strains_to_fit_the_film_percent": [0.1, 0.1], "atomic_planes": 7, "atoms_in_its_first_plane": {"Ir": 1, "O": 2}}, "on_switching": {"about": "The downward state is the upward one inverted. Each electrode keeps one registry in both polarities, but its bonding can change. The effective screening length is ε₀ times the barrier's change over the displacement field's, and is negative where that bonding outweighs the imperfect screening.", "either_electrode": {"electron_barrier_with_the_polarisation_pointing_away_less_towards_it_eV": {"r²SCAN+rVV10": 0.79, "PBEsol": 0.7, "LDA": 0.69, "RPBE": 0.72, "TASK": 0.89, "the_methods_agree_in_sign": "yes", "PBEsol_on_a_finer_k-mesh": 0.7, "r²SCAN+rVV10_with_spin": 0.72}, "r²SCAN+rVV10_effective_screening_length_A": 0.202}}, "polarised_upwards": {"outcome": "It stays polar, with 54% of the bulk's polarisation across its middle.", "between_the_outermost_cation_planes_A": 32.16, "barriers_at_the_bottom_and_top_eV": {"HSE06's edges on r²SCAN+rVV10's line-up": {"for_electrons": [1.37, 0.58], "for_holes": [1.93, 2.72]}, "r²SCAN+rVV10": {"for_electrons": [0.98, 0.19], "for_holes": [1.22, 2.01]}, "PBEsol": {"for_electrons": [0.67, -0.03], "for_holes": [1.13, 1.83]}, "LDA": {"for_electrons": [0.63, -0.06], "for_holes": [1.12, 1.82]}, "RPBE": {"for_electrons": [0.74, 0.01], "for_holes": [1.14, 1.87]}, "TASK": {"for_electrons": [1.22, 0.32], "for_holes": [1.38, 2.28]}, "PBEsol_on_a_finer_k-mesh": {"for_electrons": [0.68, -0.03], "for_holes": [1.12, 1.83]}, "r²SCAN+rVV10_with_spin": {"for_electrons": [0.89, 0.16], "for_holes": [1.31, 2.04]}}, "upward_field_in_the_film_MV_per_cm": {"r²SCAN+rVV10": -2.5, "PBEsol": -2.2, "LDA": -2.2, "RPBE": -2.3, "TASK": -2.8}, "r²SCAN+rVV10_in_the_middle": {"upward_polarisation_of_its_structure_at_no_field_uC_per_cm2": 18.5, "upward_displacement_field_uC_per_cm2": 17.3, "strain_across_the_film_percent": -1.2}, "r²SCAN+rVV10_cation_planes_from_the_bottom": {"height_A": [0.0, 2.06, 4.02, 6.07, 8.03, 10.09, 12.05, 14.1, 16.06, 18.12, 20.07, 22.13, 24.09, 26.14, 28.1, 30.13, 32.16], "cations'_offset_above_their_layer's_anions_A": [-0.01, 0.07, 0.06, 0.07, 0.06, 0.07, 0.05, 0.07, 0.05, 0.07, 0.05, 0.07, 0.06, 0.07, 0.06, 0.05, 0.14], "that_offset_in_the_bulk_A": [0.13, 0.14, 0.13, 0.14, 0.13, 0.14, 0.13, 0.14, 0.13, 0.14, 0.13, 0.14, 0.13, 0.14, 0.13, 0.14, 0.13], "states_at_the_Fermi_level_per_eV_and_cation": [0.024, 0.014, 0.0012, 0.00028, 1e-05, 1e-05, 2.6e-07, 3.2e-07, 2.8e-08, 1.9e-06, 3.1e-07, 3.3e-05, 7.4e-06, 0.00057, 0.00086, 0.026, 0.014], "cations'_mean_Bader_charge_e": [1.57, 2.3, 1.56, 2.3, 1.56, 2.3, 1.56, 2.3, 1.56, 2.3, 1.56, 2.3, 1.56, 2.3, 1.56, 2.29, 1.56]}, "r²SCAN+rVV10_interfaces": {"bottom": {"outermost_cations_to_the_electrode's_first_plane_A": 2.12, "that_plane's_buckling_A": 0.2, "outermost_non-metals'_heights_beyond_those_cations_A": {"O": [-0.01]}, "contacts_from_the_film_to_the_electrode": [{"pair": "O–Ir", "per_nm2": 6.4, "shortest_and_mean_A": [1.99, 1.99]}, {"pair": "Ba–O", "per_nm2": 25.4, "shortest_and_mean_A": [2.95, 2.95]}, {"pair": "Ba–Ir", "per_nm2": 25.4, "shortest_and_mean_A": [3.44, 3.44]}, {"pair": "Ba–Sr", "per_nm2": 6.4, "shortest_and_mean_A": [3.99, 3.99]}], "Bader_charge_of_the_electrode's_nearer_half_e_per_nm2": -1.13, "outermost_non-metals'_mean_Bader_charges_e": {"O": -1.18}, "search": "Of 2 structures relaxed on PET-MAD, no other was distinct and low enough to try in DFT."}, "top": {"outermost_cations_to_the_electrode's_first_plane_A": 2.04, "that_plane's_buckling_A": 0.23, "outermost_non-metals'_heights_beyond_those_cations_A": {"O": [-0.14]}, "contacts_from_the_film_to_the_electrode": [{"pair": "O–Ir", "per_nm2": 6.4, "shortest_and_mean_A": [2.02, 2.02]}, {"pair": "Ba–O", "per_nm2": 25.4, "shortest_and_mean_A": [2.9, 2.9]}, {"pair": "Ba–Ir", "per_nm2": 25.4, "shortest_and_mean_A": [3.38, 3.38]}, {"pair": "Ba–Sr", "per_nm2": 6.4, "shortest_and_mean_A": [3.91, 3.91]}], "Bader_charge_of_the_electrode's_nearer_half_e_per_nm2": -1.7, "outermost_non-metals'_mean_Bader_charges_e": {"O": -1.18}, "search": "Of 2 structures relaxed on PET-MAD, no other was distinct and low enough to try in DFT."}}, "r²SCAN+rVV10_structure": {"formula": "Ba9O36Ti8Ir4Sr3", "cell_A": [[3.965, 0.0, 0.0], [0.0, 3.965, 0.0], [0.0, 0.0, 48.033]], "atoms_x_y_z_A": "O 3.97 1.98 -6.09; O 1.98 3.97 -6.09; Ir 1.98 1.98 -5.99; O 1.98 1.98 -4.03; Sr 3.97 3.97 -3.99; O 3.97 1.98 -2.19; O 1.98 3.97 -2.19; Ir 1.98 1.98 -1.98; Ba 3.97 3.97 0.00; O 1.98 1.98 0.01; O 1.98 3.97 1.99; O 3.97 1.98 1.99; Ti 1.98 1.98 2.06; O 1.98 1.98 3.96; Ba 3.97 3.97 4.02; O 1.98 3.97 6.00; O 3.97 1.98 6.00; Ti 1.98 1.98 6.07; O 1.98 1.98 7.98; Ba 3.97 3.97 8.03; O 1.98 3.97 10.01; O 3.97 1.98 10.01; Ti 1.98 1.98 10.09; O 1.98 1.98 11.99; Ba 3.97 3.97 12.05; O 1.98 3.97 14.03; O 3.97 1.98 14.03; Ti 1.98 1.98 14.10; O 1.98 1.98 16.01; Ba 3.97 3.97 16.06; O 1.98 3.97 18.04; O 3.97 1.98 18.04; Ti 1.98 1.98 18.12; O 1.98 1.98 20.02; Ba 3.97 3.97 20.07; O 1.98 3.97 22.05; O 3.97 1.98 22.05; Ti 1.98 1.98 22.13; O 1.98 1.98 24.03; Ba 3.97 3.97 24.09; O 1.98 3.97 26.06; O 3.97 1.98 26.06; Ti 1.98 1.98 26.14; O 1.98 1.98 28.04; Ba 3.97 3.97 28.10; O 1.98 3.97 30.07; O 3.97 1.98 30.07; Ti 1.98 1.98 30.13; O 1.98 1.98 32.02; Ba 3.97 3.97 32.16; Ir 1.98 1.98 34.04; O 3.97 1.98 34.27; O 1.98 3.97 34.27; Sr 3.97 3.97 36.07; O 1.98 1.98 36.07; Ir 1.98 1.98 38.05; O 3.97 1.98 38.11; O 1.98 3.97 38.11; Sr 3.97 3.97 40.04; O 1.98 1.98 40.04"}}, "notes_on_the_results": {"doubts": ["In this stack, in r²SCAN+rVV10 a band edge at a face is within 0.3 eV of the Fermi level or past it, so carriers may spill into the film and screen it more than they would with the true gap."]}, "run_times": ["r²SCAN+rVV10 relaxation of the film's bulk crystal in VASP (5 atoms): 494 s on 32 vCPUs (AMD EPYC).", "r²SCAN+rVV10, PBEsol, LDA, RPBE, TASK band edges of the film's bulk crystal in VASP (5 atoms): 51 s on 32 vCPUs (AMD EPYC).", "HSE06 band edges of the film's bulk crystal in VASP (5 atoms): 881 s on 32 vCPUs (AMD EPYC).", "r²SCAN+rVV10 Berry phases and PBEsol optical permittivity of the film's bulk crystal in VASP (5 atoms): 1,003 s on 32 vCPUs (AMD EPYC).", "r²SCAN+rVV10 relaxation of an electrode's bulk crystal in VASP (5 atoms): 329 s on 16 vCPUs (AMD EPYC).", "search for an interface's structure with the learned potential PET-MAD, 2 runs (35 atoms): 55 to 56 s each on 8 vCPUs (AMD EPYC).", "first relaxation of a capacitor with the learned potential PET-MAD (60 atoms): 15 s on 8 vCPUs (AMD EPYC).", "r²SCAN+rVV10 relaxation of a capacitor in VASP, with steps from PET-MAD (60 atoms): 1,285 s on 32 vCPUs (Intel Xeon).", "r²SCAN+rVV10 single point of a capacitor in VASP, with Bader charges by critic2 (60 atoms): 351 s on 32 vCPUs (Intel Xeon).", "PBEsol, LDA, RPBE single points of a capacitor in VASP (60 atoms): 368 s on 32 vCPUs (AMD EPYC).", "PBEsol single point of a capacitor in VASP (60 atoms): 342 s on 32 vCPUs (AMD EPYC).", "r²SCAN+rVV10 single point of a capacitor with spin in VASP (60 atoms): 931 s on 32 vCPUs (Intel Xeon).", "TASK single point of a capacitor in VASP (60 atoms): 500 s on 32 vCPUs (AMD EPYC).", "r²SCAN+rVV10 band edges and Berry phase of a crystal that repeats the film's middle in VASP (5 atoms): 89 s on 32 vCPUs (Intel Xeon)."]}